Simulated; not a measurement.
{"formula": "Mn2RuIr9", "space_group": "P4/mmm", "property": "Bader charges", "method": {"name": "r²SCAN, with Bader's analysis of the density", "program": "our DFT code", "known_error": "In our tests on over 100 crystals, our DFT code's and VASP's mean charges of an element differed by 0.01 e in the median, and by about 0.3 e at most, in perchlorates, where our DFT code's match a calculation with all the electrons."}, "notes": ["Sites are numbered by element in the order of the structure's list, and are given only where an element's atoms differ by 0.05 e or more.", "A Bader charge is not an oxidation state: in a salt it's usually smaller, and in an alloy it also counts how the atoms share the space.", "Our own script averages the atoms' charges, and gives any maximum of the density on a bond between two like atoms of a non-metal or metalloid to those atoms.", "Electrons between the atoms, as in an electride, count as an atom's unless the density has a maximum there.", "The values leave out spin–orbit coupling.", "The remaining notes are on the crystal's structure and ground state.", "r²SCAN can give a metal moments that are too large, or that the real one lacks, and can choose the wrong order."], "structure": {"cell": {"a": 3.819, "c": 11.497}, "sites": [["Mn", "2g", 0, 0, 0.3354], ["Ru", "1a", 0, 0, 0], ["Ir", "1c", 0.5, 0.5, 0], ["Ir", "2e", 0, 0.5, 0.5], ["Ir", "2h", 0.5, 0.5, 0.333], ["Ir", "4i", 0, 0.5, 0.165]], "relaxed_in": "r²SCAN", "starting_structure": "a calculated one from the Alexandria database"}, "values": {"mean_charges_e": {"Mn": 1.02, "Ru": 0.42, "Ir": -0.27}, "charges_of_unlike_sites_e": {"Ir1": -0.12, "Ir2": -0.35, "Ir3": -0.35, "Ir4": -0.23}, "mean_basin_volumes_Å3": {"Mn": 9.0, "Ru": 12.3, "Ir": 15.3}}, "ground_state": {"method": "r²SCAN", "program": "our DFT code", "energy_above_hull_meV_per_atom": 4, "magnetic_order": "antiferromagnetic"}, "run_times": {"this_property": ["Our DFT code, r²SCAN single point with Bader charges (12 atoms, 486 k-points, spin-polarised): 57 s on 16 vCPUs (AMD EPYC)."]}}